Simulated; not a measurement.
{"formula": "MgCdTe2", "space_group": "P-4m2", "property": "point defect", "of": {"defect": "Mg on Cd's site"}, "method": {"name": "HSE06 supercell at one k-point, with the atoms held where r²SCAN+rVV10 left them after a search in PBEsol, and corrected for its size", "program": "VASP 6.6.1, with our DFT code for the band gap and the permittivities, and pydefect 0.10.1 for the correction", "known_error": "This sort of defect wasn't checked systematically, but donors' levels deeper than 0.1 eV were 0.3 eV from measured ones on average, and anion vacancies' 0.5 eV."}, "notes": ["Charges from +2 to −2 were calculated, in a supercell of 48 atoms whose images lie 12.1 Å apart. There, at one mean-value k-point, away from Γ, VASP relaxed 16 defect structures with PBEsol, and then, with r²SCAN+rVV10, the best at each charge that the defect held. A relaxation stops, often at its first step in the second functional, once it is predicted to gain under 4 meV more in the first or 8 meV in the second, and that gain is counted. One that runs out of steps may have up to 50 meV left. The size correction (after Kumagai and Oba) uses a static permittivity of 8.6 to 8.7 by axis.", "An electron that might trap itself beside it wasn't sought. Only the nearest neighbours are listed, so longer bonds may be left out.", "The remaining notes are on the crystal's structure and ground state.", "The gap in r²SCAN+rVV10 is typically 20 to 30% too narrow, by our tests.", "With spin–orbit coupling a gap in r²SCAN+rVV10 is usually too narrow, so it needn't be nearer the real one than the gap without."], "values": {"host_band_gap_eV": 2.37, "stable_charges": [0], "transition_levels": []}, "structure": {"cell": {"a": 4.589, "c": 6.454}, "sites": [["Mg", "1a", 0, 0, 0], ["Cd", "1c", 0.5, 0.5, 0.5], ["Te", "2g", 0, 0.5, 0.2445]], "relaxed_in": "r²SCAN+rVV10", "starting_structure": "a calculated one from the Materials Project"}, "ground_state": {"method": "r²SCAN+rVV10", "program": "our DFT code", "energy_above_hull_meV_per_atom": 3, "magnetic_order": "none"}, "notes_on_the_results": {"notes": ["VASP then ran HSE06 on one of the defect's structures and on the perfect cell, with the atoms held. Those are the states that were stable in r²SCAN or might become so, and the hybrid hasn't tested any other charge. The valence-band top is the perfect cell's highest level, moved by r²SCAN's step from its k-point to the true top, and the gap of 2.4 eV is HSE06's by our DFT code. These values leave out spin–orbit coupling, which narrows the ground state's gap by 0.25 eV.", "The defect is neutral at every Fermi level, with no level found in the gap. No positive state was found to be stable in the gap. No negative state was found to be stable in the gap.", "Counting from the valence-band top, the study from r²SCAN+rVV10's energies, in the same gap, has no level in the gap.", "At a charge of 0, it has 4 Te at 2.80 Å, where Cd had 4 Te at 2.83 Å."]}, "run_times": {"this_property": ["Our DFT code, r²SCAN single point, 2 runs (4 atoms): 6 s (64 k-points) and 6 s (256 k-points) on 4 vCPUs (AMD EPYC).", "Our DFT code, r²SCAN single point with band energies, 3 runs (4 atoms): from 4 s (245 k-points, bands at 4 k-points) to 9 s (64 k-points, bands at 66 k-points) on 4 vCPUs, summing to 19 s.", "Our DFT code, HSE06 single point with band energies (4 atoms, 64 k-points, bands at 1 k-point): 11 s on 16 vCPUs (AMD EPYC).", "Our DFT code, r²SCAN DFPT Γ-point phonons, permittivity and Born charges with their ground state (4 atoms, 108 k-points, further k-points of its own for the field's response): 1.9 min on 4 vCPUs (Intel Xeon Platinum 8259CL).", "pydefect, finite-size charge corrections, 13 runs: 2 to 3 s each on 4 vCPUs, summing to 31 s.", "Its runs, timed or not, include those on the perfect crystal, and the semilocal search for the defect's structures."]}}